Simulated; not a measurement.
{"formula": "Ba3(PSe4)(PO4)", "space_group": "P-1", "property": "large polarons", "method": {"name": "r²SCAN, by Fröhlich's model and Feynman's solution of it, from the band masses, the Born charges and the vibrations at Γ", "program": "dft", "known_error": "In our tests on six simple semiconductors and halides, the electrons' coupling lay within 20% of the value that follows from measurements in five (listed by Devreese, arXiv:cond-mat/0004497) and was half of it in CuCl (whose measured phonon we took from memory), and holes, edges of d or f bands and compounds of Pb, Bi or Po weren't tested."}, "notes": ["Spin–orbit coupling is left out. Where the edge is made of the p, d or f levels of Se, it can change a mass severalfold, and the other values change with the mass.", "Masses are in electron masses, at the polar phonons' energy from each band edge, and α is the Fröhlich coupling. The model leaves out short-range forces, which can trap a carrier whatever its α.", "Here k is in the reciprocal vectors of the cell that is given.", "The remaining notes are on the crystal's structure and ground state.", "The gap in r²SCAN is typically 20 to 30% too narrow, by our tests."], "caution": "Some of these results are doubtful; see the notes after them.", "structure": {"cell": {"a": 6.839, "b": 7.162, "c": 12.752, "alpha": 82.31, "beta": 78.7, "gamma": 80.82}, "sites": [["Ba", "2i", 0.0406, 0.1849, 0.351], ["Ba", "2i", 0.2914, 0.729, 0.1129], ["Ba", "2i", 0.3534, 0.3171, 0.623], ["P", "2i", 0.1395, 0.6951, 0.3859], ["P", "2i", 0.3939, 0.8032, 0.8077], ["O", "2i", 0.0474, 0.1729, 0.5624], ["O", "2i", 0.0697, 0.5594, 0.321], ["O", "2i", 0.2542, 0.5946, 0.4745], ["O", "2i", 0.2799, 0.8202, 0.3055], ["Se", "2i", 0.1996, 0.0564, 0.8663], ["Se", "2i", 0.2461, 0.5466, 0.8578], ["Se", "2i", 0.3418, 0.2337, 0.1119], ["Se", "2i", 0.466, 0.837, 0.6306]], "relaxed_in": "r²SCAN", "starting_structure": "a calculated one from the Materials Project"}, "values": {"electron_frohlich_coupling": 3.5, "electron_polaron_binding_meV": 79, "electron_polaron_mass_m_e": 1.7, "hole_frohlich_coupling": 4.47, "hole_polaron_binding_meV": 102, "hole_polaron_mass_m_e": null, "mean_longitudinal_polar_phonon_meV": 21}, "ground_state": {"method": "r²SCAN", "program": "dft", "energy_above_hull_meV_per_atom": 0, "magnetic_order": "none"}, "notes_on_the_results": {"notes": ["ε∞ is 4.39 and ε₀ is 12.3, and 1/ε∞ − 1/ε₀, as a mean over directions, is 0.146. The longitudinal polar modes that screen most lie between 6 and 68 meV. One mean stands for them only roughly.", "Electrons, at the zone-boundary point k = (0.5, 0, 0): the conductivity mass is 0.68, and α uses ⟨√m⟩² = 0.76. Summed over the polar modes, α is 3.50, and with a mean phonon of 21 meV the length √(ħ/2mω) is 15.3 Å. The polaron is bound by 78.7 meV, and its mass is 1.7. With the band's anisotropy, the coupling is taken to add to the polaron's mass as α = 4.00 would in a round band. By direction and band, the masses run from about 0.39 to 1.9 or more, so one mass stands for them only roughly. Another valley, 0.06 eV further from the gap, is left out.", "Holes, at the zone-boundary point k = (0.5, 0, 0.5): the conductivity mass is 0.82, and α uses ⟨√m⟩² = 1.2. Summed over the polar modes, α is 4.47, and with a mean phonon of 21 meV the length √(ħ/2mω) is 12.0 Å. The polaron is bound by 102 meV, and its mass is 5.0. With the band's anisotropy, the coupling is taken to add to the polaron's mass as α = 5.81 would in a round band. By direction and band, the masses run from about 0.46 to 17 or more, so one mass stands for them only roughly. The polaron's mass counts as no value, since at so strong a coupling it rises steeply with any error in α, and the carrier may trap itself."]}, "run_times": {"this_property": ["r²SCAN DFPT Γ-point phonons, permittivity and Born charges with their ground state (26 atoms, 32 k-points, 192-point k-mesh for the field's response in a reduced basis): 1.9 h on 16 vCPUs (AMD EPYC).", "r²SCAN single point with band energies, 6 runs (26 atoms, 24 k-points): from 17 s (bands at 7 k-points) to 91 s (bands at 189 k-points) on 16 vCPUs, summing to 4.2 min.", "Together these used 31 vCPU-hours."]}}